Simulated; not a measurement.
{"formula": "MgTiO3", "space_group": "R-3", "property": "the electronic and static permittivities, Born charges and optical vibrations at Γ", "method": {"name": "the dielectric response, starting from the crystal as relaxed in r²SCAN+D3", "program": "our DFT code", "run_in": "r²SCAN+D3", "as_run": ["Our DFT code calculated the response to a field and the vibrations at Γ by perturbation theory in r²SCAN+D3, for the relaxed crystal."], "by_quantity": ["birefringence: r²SCAN+D3, of the electrons alone, at long wavelengths; in size", "refractive index: r²SCAN+D3, of the electrons alone, at long wavelengths"], "in_general": "Perturbation theory gives the electronic permittivity and, except in most magnets, the Born charges. Where it can't take the ground state's functional, another stands in. Harmonic vibrations give the ions' part. Against measurements, r²SCAN's electronic permittivity was typically 5% off (HSE06's 2%), at worst 31% high or 66% low, and the top frequency 3%. Across 120 crystals, r²SCAN's static permittivity was typically 4% off below 20, and 21% above. Our DFT code gives the electrons' response and force constants. A repeat uses VASP. Our own scripts take slopes where runs give only forces or Berry phases, impose symmetry and sum rules, find the modes, and apply Gonze and Lee's formulas."}, "notes": ["Our DFT code calculated the response to a field and the vibrations at Γ by perturbation theory in r²SCAN+D3, for the relaxed crystal."], "structure": {"cell": {"a": 5.038, "c": 13.812}, "sites": [["Mg", "6c", 0, 0, 0.1454], ["Ti", "6c", 0, 0, 0.356], ["O", "18f", 0.0181, 0.3714, 0.9198]], "relaxed_in": "r²SCAN+D3", "starting_structure": "a measured one from the Crystallography Open Database"}, "values": {"electronic_permittivity": 4.38, "static_permittivity": 17.5, "refractive_index": 2.094, "birefringence": 0.271, "lowest_optical_vibration_at_Γ_in_cm⁻¹": 230, "highest_vibration_at_Γ_without_the_longitudinal_shift_in_cm⁻¹": 725, "highest_vibration_at_Γ_with_the_longitudinal_shift_in_cm⁻¹": 823}, "notes_on_the_results": {"notes": ["Electronic permittivity ε∞, with the ions held: 4.75 in the plane of a and b and 3.65 along c, with a mean of 4.38. Well below the gap and above the vibrations, the mean gives a refractive index of 2.094, and the birefringence is 0.271, with the lower index for a field along c.", "Born charges in e, as means over directions: Mg +2.40 (principal values +2.26, +2.26 and +2.68), Ti +4.66 (principal values +2.95, +5.51 and +5.51), O −2.35 (principal values −3.58, −2.15 and −1.32).", "Static permittivity, with the ions free and the cell held: 20.5 in the plane of a and b and 11.4 along c, with a mean of 17.5. Of the 13.1 that the ions add to the mean, 3.98 comes from the vibration at 333 cm⁻¹ (kinetic energy 54% Mg and 39% O), 3.54 from that at 275 cm⁻¹ (42% O, 36% Ti and 21% Mg) and 1.86 from that at 315 cm⁻¹ (59% O and 39% Mg). The polar vibrations' mean frequency, weighted by what each adds and taken over inverse squares, is 335 cm⁻¹.", "Optical vibrations at Γ, without the longitudinal shift, run from 230 to 725 cm⁻¹, and number 27. The lowest one's kinetic energy is 77% Ti and 20% Mg, and the highest one's 98% O. With the field that a long polar wave brings, the highest frequency in any direction is 823 cm⁻¹, and that vibration's kinetic energy is 66% O and 27% Ti."]}, "run_times": {"this_calculation": ["Our DFT code, r²SCAN+D3 DFPT Γ-point phonons, permittivity and Born charges with their ground state (10 atoms, 98 k-points): 78 s on 16 vCPUs (Intel Xeon)."]}}